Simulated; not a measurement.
{"formula": "Ca2In2O5", "space_group": "Ima2", "property": "band gap under pressure", "method": {"name": "r²SCAN, from cells of slightly less and more volume with the shape and atoms relaxed, at 0 K", "program": "dft", "known_error": "In our tests of r²SCAN on nine mostly stiff crystals without moments, the gap's dE/d ln V was on average 1.0 eV from the measured one and its dE/dP 7 meV per GPa, though a soft crystal's error per GPa can be many times that."}, "notes": ["The remaining notes are on the crystal's structure and ground state.", "The gap of an oxide of Zn, Cd, In or tetravalent Sn in r²SCAN is often half the real one."], "caution": "Some of these results are doubtful; see the notes after them.", "values": {"gap_slope_with_pressure_meV_per_GPa": 20.3, "gap_slope_with_log_volume_eV": -2.34, "least_direct_gap_slope_with_log_volume_eV": -2.34, "hydrostatic_bulk_modulus_GPa": 115}, "structure": {"cell": {"a": 15.039, "b": 5.889, "c": 5.76}, "sites": [["Ca", "8c", 0.1103, 0.0164, 0], ["In", "4a", 0, 0, 0.4731], ["In", "4b", 0.25, 0.547, 0.0196], ["O", "4b", 0.25, 0.619, 0.38], ["O", "8c", 0.0335, 0.7393, 0.2292], ["O", "8c", 0.1395, 0.1137, 0.4018]], "relaxed_in": "r²SCAN", "starting_structure": "a guess, made by putting other elements into another crystal's structure, and relaxing or resizing it with learned potentials"}, "ground_state": {"method": "r²SCAN", "program": "dft", "energy_above_hull_meV_per_atom": 101, "band_gap_eV": 1.52, "magnetic_order": "none"}, "notes_on_the_results": {"notes": ["With 2% less and more volume (steps of 0.02 in ln V), and the shape and atoms relaxed, the pressure changes by +2.41 and −2.21 GPa, which is a bulk modulus of 115 GPa. Each 1% of volume changes a by 0.45%, b by 0.24% and c by 0.31%.", "The r²SCAN gap changes by +48 meV when squeezed and by −46 meV when stretched, so dE/d ln V is −2.34 eV and dE/dP is 20.3 meV per GPa.", "The gap stays direct, so the least direct gap has nearly the same slope.", "A small strain leads to a lower energy, so the structure may be unstable, and these results are for it with its symmetry kept.", "The remaining notes are on the crystal's structure and ground state.", "Another structure of this formula, one from the Materials Project in space group Pnma, lies 31 meV per atom below the crystal."]}, "run_times": {"this_property": ["r²SCAN relaxation in a fixed cell, 6 runs (18 atoms, 147 k-points): from 13 s (1 step) to 28 s (5 steps) on 16 vCPUs (AMD EPYC), summing to 1.9 min.", "r²SCAN single point with band energies, 3 runs (18 atoms, 32 k-points, bands at 46 k-points): 7 to 11 s each on 16 vCPUs (AMD EPYC), summing to 28 s.", "Together these used 37 vCPU-minutes."]}}